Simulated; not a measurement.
{"formula": "YSc3S6", "space_group": "P2_1/m", "property": "relaxed structure and formation energy", "method": {"name": "r²SCAN", "program": "dft", "known_error": "On compounds other than oxides and halides in our tests, it missed measured formation enthalpies by 0.06 eV per atom and volumes by 1.6% on average. Its competing phases and elements may have used any of our builds. Put on one zero, their energies agreed within 0.13 meV per atom in nine of ten, but about one magnetic run in fifty ended in another state."}, "notes": ["A learned potential took the relaxation's first steps, and DFT finished it. No distortion of lower symmetry was looked for, except any that an order of spins or orbitals brings, so the crystal may be unstable against one.", "The hull is built from a list of measured and predicted phases of these elements, in the same method. Most of those were relaxed by a learned potential and then loosely by DFT, which in a few left the potential's cell as it was.", "In our tests the cohesive energies of 22 transition metals missed by 0.4 eV per atom on average, and a compound carries its elements' errors in proportion.", "A label such as Sc1 counts that element's sites, in the structure's order.", "The formation energy is relative to hcp Y (ferromagnetic in r²SCAN, unlike the real metal; the moments lower that metal by about 40 meV per Y atom), hcp Sc (ferromagnetic in r²SCAN, unlike the real metal; the moments lower that metal by about 40 meV per Sc atom) and orthorhombic S₈."], "values": {"formation_energy_eV_per_atom": -2.229, "energy_above_hull_meV_per_atom": 30, "cohesive_energy_eV_per_atom": 5.62, "band_gap_eV": 1.03, "gap_is_direct": true, "least_direct_gap_eV": 1.03, "density_g_per_cm3": 3.39, "volume_Å3_per_atom": 20.35, "magnetic_order": "none", "dimensions_of_bonding": 3, "is_polar": false, "nearest_neighbours_Å": {"Sc–S": 2.51, "Y–S": 2.77}, "neighbours": {"Y": "8 S at 2.77 to 2.91 Å", "Sc1 and Sc2": "6 S at 2.51 to 2.64 Å [ScS₆ octahedron, angles 84 to 98°]", "Sc3": "7 S at 2.53 to 2.86 Å", "S1": "2 Sc at 2.77 Å and 3 Y (2 at 2.77 and 1 at 2.84 Å)", "S2": "4 Sc (2 at 2.57, 1 at 2.58 and 1 at 2.64 Å)", "S3": "4 Sc (2 at 2.53, 1 at 2.54 and 1 at 2.86 Å)", "S4": "3 Sc (2 at 2.62 and 1 at 2.71 Å) and 2 Y at 2.91 Å", "S5": "3 Sc (2 at 2.51 and 1 at 2.58 Å) and 1 Y at 2.89 Å", "S6": "3 Sc (1 at 2.58 and 2 at 2.63 Å) and 2 Y at 2.89 Å"}, "shortest_distances_of_other_pairs_Å": {"Y–Y": 3.76, "Sc–Sc": 3.76, "Y–Sc": 3.77}, "lowest_mixture_of_other_formulas": [{"formula": "Sc2S3", "space_group": "Fddd", "share_of_atoms": 0.75, "formation_energy_eV_per_atom": -2.197, "structure_is_from": "the Materials Project"}, {"formula": "Y2S3", "space_group": "Ia-3", "share_of_atoms": 0.25, "formation_energy_eV_per_atom": -2.408, "structure_is_by_analogy": true}], "energy_above_that_mixture_meV_per_atom": 20}, "structure": {"cell": {"a": 10.63, "b": 3.762, "c": 10.804, "beta": 109.54}, "sites": [["Y", "2e", 0.0488, 0.25, 0.1974], ["Sc", "2e", 0.1612, 0.25, 0.5878], ["Sc", "2e", 0.441, 0.25, 0.3348], ["Sc", "2e", 0.682, 0.25, 0.9992], ["S", "2e", 0.1177, 0.25, 0.965], ["S", "2e", 0.3929, 0.25, 0.559], ["S", "2e", 0.4744, 0.25, 0.1129], ["S", "2e", 0.7335, 0.25, 0.7697], ["S", "2e", 0.7995, 0.25, 0.2504], ["S", "2e", 0.92, 0.25, 0.5913]], "relaxed_in": "r²SCAN", "before_relaxation": {"source": "a calculated one from the Alexandria database", "space_group": "P2_1/m", "cell": {"a": 10.633, "b": 3.768, "c": 10.83, "beta": 109.45}, "sites": [["Y", "2e", 0.0486, 0.25, 0.1974], ["Sc", "2e", 0.1604, 0.25, 0.5874], ["Sc", "2e", 0.4408, 0.25, 0.3349], ["Sc", "2e", 0.6813, 0.25, 0.9997], ["S", "2e", 0.1184, 0.25, 0.9655], ["S", "2e", 0.3929, 0.25, 0.559], ["S", "2e", 0.4758, 0.25, 0.1131], ["S", "2e", 0.7339, 0.25, 0.7704], ["S", "2e", 0.7997, 0.25, 0.2505], ["S", "2e", 0.919, 0.25, 0.5915]]}}, "notes_on_the_results": {"notes": ["Through its 8 S, Y shares faces with 2 Y and 1 Sc, edges with 2 Y and 6 Sc, and corners with 6 Sc. Through its 6 S, Sc1 shares edges with 3 Y and 4 Sc, and corners with 2 Y and 5 Sc (Sc–S–Sc 119 to 130°). Through its 6 S, Sc2 shares edges with 1 Y and 6 Sc, and corners with 2 Y and 4 Sc (Sc–S–Sc 119 to 141°). Through its 7 S, Sc3 shares a face with 1 Y, edges with 2 Y and 6 Sc, and corners with 2 Y and 3 Sc.", "The crystal lies 30 meV per atom above another structure of this formula, one from our own calculations in space group C2/m. That structure has a formation energy of −2.260 eV per atom and 22.8 Å³ per atom, and is listed with 10 atoms in its primitive cell. On its own mesh of k-points, that structure's gap is 1.6 eV in r²SCAN.", "The Y₂S₃ in the mixture lies 9 meV per atom below a measured form, which is in space group P2_1/m (COD 4030479).", "The relaxed crystal is itself among the listed phases, one from Alexandria.", "No moments survive from a start with parallel spins.", "The band gap is direct, at Γ.", "At its size, the gap in r²SCAN is typically 20 to 40% too narrow, by our tests, and can be under half the real one."]}, "run_times": {"relaxation_and_ground_state": ["The learned potential PET-MAD, first guess at the structure, which DFT may not use (20 atoms): 20 s on 4 vCPUs (AMD EPYC).", "r²SCAN single point, 2 runs (20 atoms): 58 s (24 k-points, spin-polarised) and 77 s (90 k-points) on 4 vCPUs (Intel Xeon).", "r²SCAN relaxation (20 atoms, 24 k-points, 6 steps): 30 s on 4 vCPUs (Intel Xeon 6975P-C).", "r²SCAN single point with band energies (20 atoms, 24 k-points, bands at 71 k-points): 21 s on 16 vCPUs (Intel Xeon).", "r²SCAN single point with band energies (20 atoms, 24 k-points, bands at 5 k-points): 28 s on 4 vCPUs (Intel Xeon).", "Together these used 20 vCPU-minutes."]}}